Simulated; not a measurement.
{"formula": "Na4Mn3NbS8", "space_group": "R-3m", "property": "relaxed structure and formation energy", "method": {"name": "r²SCAN", "program": "dft", "known_error": "On magnetic metals in our tests, it missed measured formation enthalpies by 0.08 eV per atom and volumes by 2% on average. Its competing phases and elements may have used any of our builds. Put on one zero, their energies agreed within 0.13 meV per atom in nine of ten, but about one magnetic run in fifty ended in another state."}, "notes": ["A learned potential took the relaxation's first steps, and DFT finished it. No distortion of lower symmetry was looked for, except any that an order of spins or orbitals brings, so the crystal may be unstable against one.", "The hull is built from a list of measured and predicted phases of these elements, in the same method. Most of those were relaxed by a learned potential and then loosely by DFT, which in a few left the potential's cell as it was.", "In our tests the cohesive energies of 22 transition metals missed by 0.4 eV per atom on average, and a compound carries its elements' errors in proportion.", "The states at the Fermi level are averaged over about 0.1 eV.", "A label such as Na1 counts that element's sites, in the structure's order.", "Our list of phases has no other structure of this formula, so none was compared.", "Without a U, r²SCAN can turn an insulating sulfide or selenide with moments into a metal, as r²SCAN did GaV₄S₈ in our tests, though most such metals had no gap in HSE06 either.", "r²SCAN can give a metal moments that are too large, or that the real one lacks, and can choose the wrong order."], "caution": "Some of these results are doubtful; see the notes after them.", "structure": {"cell": {"a": 7.377, "c": 19.46}, "sites": [["Na", "3a", 0, 0, 0], ["Na", "9e", 0.5, 0, 0], ["Mn", "9d", 0.5, 0, 0.5], ["Nb", "3b", 0, 0, 0.5], ["S", "6c", 0, 0, 0.2316], ["S", "18h", 0.1613, 0.8387, 0.5716]], "relaxed_in": "r²SCAN", "before_relaxation": {"source": "a calculated one from the Alexandria database", "space_group": "R-3m", "cell": {"a": 7.381, "c": 19.611}, "sites": [["Na", "3a", 0, 0, 0], ["Na", "9e", 0.5, 0, 0], ["Mn", "9d", 0.5, 0, 0.5], ["Nb", "3b", 0, 0, 0.5], ["S", "6c", 0, 0, 0.231], ["S", "18h", 0.1633, 0.8367, 0.5704]]}}, "values": {"formation_energy_eV_per_atom": -1.2, "energy_above_hull_meV_per_atom": 29, "cohesive_energy_eV_per_atom": 3.95, "band_gap_eV": 0.0, "states_at_fermi_level_per_eV_per_atom": 0.37, "unenhanced_sommerfeld_coefficient_mJ_per_K2_per_mol_of_atoms": 0.86, "density_g_per_cm3": 3.29, "volume_Å3_per_atom": 19.11, "magnetic_order": "ferromagnetic", "kind_of_order_is_decided_in_this_method": false, "net_moment_μB_per_formula_unit": 14.0, "dimensions_of_bonding": 3, "is_polar": false, "nearest_neighbours_Å": {"Mn–S": 2.48, "Nb–S": 2.49, "Na–S": 2.8}, "neighbours": {"Na1": "6 S at 2.87 Å [NaS₆ octahedron, angles 83 to 97°]", "Na2": "6 S (4 at 2.80 and 2 at 2.91 Å) [NaS₆ octahedron, angles 79 to 101°]", "Mn": "6 S (2 at 2.48 and 4 at 2.57 Å) [MnS₆ octahedron, angles 85 to 95°]", "Nb": "6 S at 2.49 Å [NbS₆ octahedron]", "S1": "3 Mn at 2.48 Å and 3 Na at 2.91 Å", "S2": "1 Nb at 2.49 Å, 2 Mn at 2.57 Å and 3 Na (2 at 2.80 and 1 at 2.87 Å)"}, "shortest_distances_of_other_pairs_Å": {"Na–Na": 3.69, "Mn–Mn": 3.69, "Mn–Nb": 3.69, "Na–Mn": 3.88, "Na–Nb": 3.88}, "lowest_mixture_of_other_formulas": [{"formula": "Na3NbS4", "space_group": "Fdd2", "share_of_atoms": 0.5, "formation_energy_eV_per_atom": -1.324, "structure_is_from": "the Materials Project"}, {"formula": "MnS", "space_group": "F-43m", "share_of_atoms": 0.25, "formation_energy_eV_per_atom": -1.12, "structure_is_from": "the Materials Project"}, {"formula": "NaMnS2", "space_group": "Pmn2_1", "share_of_atoms": 0.25, "formation_energy_eV_per_atom": -1.146, "structure_is_by_analogy": true}], "energy_above_that_mixture_meV_per_atom": 29}, "notes_on_the_results": {"notes": ["Through its 6 S, Na1 shares edges with 6 Na and 6 Mn, and corners with 6 Nb. Through its 6 S, Na2 shares edges with 6 Na, 4 Mn and 2 Nb, and corners with 6 Mn. Through its 6 S, Mn shares edges with 6 Na, 4 Mn and 2 Nb, and corners with 6 Na. Through its 6 S, Nb shares edges with 6 Na and 6 Mn, and corners with 6 Na.", "The formation energy is relative to bcc Na, antiferromagnetic δ-Mn (lower in r²SCAN than its usual form), bcc Nb and orthorhombic S₈.", "The MnS in the mixture lies 45 meV per atom below its usual form, which is in space group Fm-3m (COD 9008675).", "The magnetic order is undecided, since the lowest states are too close to rank with confidence.", "The Nb ions lie on a symmetry axis and, by a rough count from the net moment, may have their d level partly filled, and no run started from a Jahn–Teller distortion that alternates from ion to ion. So r²SCAN could have missed a gap that needs such a distortion, or an order of the orbitals or charges."]}, "run_times": {"relaxation_and_ground_state": ["The learned potential PET-OMat, first guess at the structure, which DFT may not use (16 atoms): 11 s on 4 vCPUs (AMD EPYC).", "r²SCAN single point, 3 runs (16 atoms, spin-polarised): from 17 s (50 k-points) to 27 s (5×5×5 k-mesh, light settings) on 4 vCPUs (Intel Xeon), summing to 68 s.", "r²SCAN single point, 20 runs (spin-polarised): from 10 s (16 atoms, 5×5×5 k-mesh, light settings) to 65 s (64 atoms, 64 k-points, light settings) on 16 vCPUs, summing to 10 min.", "r²SCAN relaxation (16 atoms, 5×5×5 k-mesh, spin-polarised, 6 steps): 24 s on 16 vCPUs (Intel Xeon).", "r²SCAN single point with band energies, 2 runs (16 atoms, 784 k-points, spin-polarised): 17 s (bands at 3 k-points) and 28 s (bands at 101 k-points) on 16 vCPUs (AMD EPYC).", "Together these used 3.1 vCPU-hours."]}}